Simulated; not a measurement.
{"formula": "Ti2TaSn", "space_group": "Cmcm", "property": "Mössbauer parameters", "of": {"nucleus": "119Sn"}, "method": {"name": "r²SCAN", "program": "dft", "known_error": "In our tests its isomer shifts missed 27 measured ones by 0.12 mm/s on average, and its splittings were typically a quarter off, and too large for tin(II)."}, "notes": ["The parameters are for atoms at rest. Velocities are for the γ ray of 23.87 keV. The splitting has the sign of eQVzz, for the excited level's tabulated quadrupole moment Q of −132 mb (Stone, IAEA, INDC(NDS)-0833, 2021).", "The isomer shift is against CaSnO₃ or SnO₂, from the density at the nucleus by a straight line that is fitted to the measured shifts of 27 sites. How well it ranks similar crystals hasn't been tested.", "Spin–orbit coupling is left out, which can move the gradients at and beside Ta and Sn. In our tests it moved some heavy elements' by next to nothing, and Bi's in Bi₂Se₃ by over half."], "caution": "The crystal's structure or ground state is in some doubt; see the notes after the results.", "structure": {"cell": {"a": 6.264, "b": 9.669, "c": 4.726}, "sites": [["Ti", "8g", 0.2458, 0.1028, 0.25], ["Ta", "4c", 0, 0.3693, 0.25], ["Sn", "4c", 0, 0.8417, 0.25]], "relaxed_in": "r²SCAN", "starting_structure": "a calculated one, made by putting other elements into a structure from the Materials Project or the Crystallography Open Database and relaxing it with the learned potential PET-OMat"}, "values": {"sites": {"Sn": {"isomer_shift_mm_per_s": 1.47, "quadrupole_splitting_mm_per_s": 0.14, "Vzz_1e21_V_per_m2": -1.54, "asymmetry": 0.72, "Vzz_axis": "along c"}}}, "ground_state": {"method": "r²SCAN", "program": "dft", "energy_above_hull_meV_per_atom": 0, "magnetic_order": "none"}, "notes_on_the_results": {"notes": ["By Löwdin's projections, Sn's valence shell holds 1.33 s and 3.33 p electrons, of which the p orbital along the axis of Vzz holds 1.14 electrons, and the two across it 1.10 each on average. These counts move charge from anions to cations, so they compare only between sites with like neighbours, and to about 0.03 electron. In our tests an imbalance of under 0.2 electron followed the gradient poorly. In a few test crystals an s electron was worth about +3.6 mm/s of shift, and a p electron −0.4.", "The remaining notes are on the crystal's structure and ground state.", "Learned potentials relaxed some other structures of this formula and put them higher, and DFT didn't calculate them, so one may still be lower."]}, "run_times": {"this_property": ["r²SCAN single point with electric field gradients, 2 runs (8 atoms): 19 s (2,808 k-points) and 24 s (1,408 k-points) on 16 vCPUs (AMD EPYC).", "r²SCAN single point (8 atoms, 672 k-points): 26 s on 4 vCPUs (AMD EPYC).", "Together these used 13 vCPU-minutes."]}}